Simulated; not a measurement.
{"formula": "EuZn5", "space_group": "P6/mmm", "property": "vacancy", "of": {"defect": "Eu vacancy", "charge": 0}, "method": {"name": "r²SCAN supercell, relaxed in a fixed cell", "program": "dft", "known_error": "In 25 pure metals the vacancy's energy was 0.3 eV from the measured one on average and up to 1.1 eV off; no alloy or metallic compound was checked, and of magnetic compounds only two oxides, whose O vacancies were 0.3 and 0.9 eV too high."}, "notes": ["It is in an antiferromagnetic supercell of 48 atoms that repeats every 10.0 Å.", "Without a U, a semilocal functional misjudges the 4f shell of Eu. So a vacancy that changes the number of 4f electrons may be 1 eV or more off, and in an oxide one that adds to them is probably too cheap.", "In the compound the chemical potential of Eu is at most its element's, and wherever it is lower, the vacancy costs less by as much.", "The remaining notes are on the crystal's structure and ground state.", "r²SCAN puts Eu's filled 4f levels too high, which narrows the gap of a compound of divalent Eu or closes it, and its volume can be 5% too small.", "r²SCAN can choose the wrong magnetic order in a metal."], "caution": "Some of these results are doubtful; see the notes after them.", "values": {"formation_energy_with_its_atom_put_in_its_element_eV": 2.68, "the_same_with_no_atom_moved_eV": 3.12, "element_as": "distorted bcc Eu (space group Cmme, antiferromagnetic in r²SCAN)", "change_of_net_moment_muB": 7.2}, "structure": {"cell": {"a": 5.373, "c": 4.198}, "sites": [["Eu", "1a", 0, 0, 0], ["Zn", "2c", "1/3", "2/3", 0], ["Zn", "3g", 0.5, 0, 0.5]], "relaxed_in": "r²SCAN", "starting_structure": "a measured one from the Crystallography Open Database"}, "ground_state": {"method": "r²SCAN", "program": "dft", "energy_above_hull_meV_per_atom": 0, "magnetic_order": "antiferromagnetic"}, "notes_on_the_results": {"notes": ["The energy with no atom moved is rough, since it adds the gain by relaxing as found on the relaxation's coarser k-points.", "Relaxing moves the nearest atoms: 18 Zn by between 0.34 Å inwards and 0.08 Å outwards.", "The final run's finer k-points lowered the vacancy's energy by 0.08 eV, which is included. A learned potential (PET-OMat) gave DFT its first guess. It also pushed the atoms around this vacancy to look for other minima, and the lowest that it reached in that way led DFT to the same energy as another starting structure. From the undistorted crystal, DFT reached the same energy.", "The remaining notes are on the crystal's structure and ground state.", "Its volume ends 5% smaller than in the measured structure from which it began, which is beyond the usual error.", "A non-collinear magnetic order, of which none was calculated, is likely to be lower.", "In its magnetic order, a distortion strains the crystal by up to 0.3%, which is averaged out in the structure that is given."]}, "run_times": {"this_property": ["The learned potential PET-OMat, relaxations of a supercell with a vacancy (47 atoms, 1 defect position): 29 s on 16 vCPUs (Intel Xeon).", "r²SCAN relaxation in a fixed cell, 4 runs (3×3×3 k-mesh, spin-polarised): from 41 s (48 atoms, 4 steps) to 3.2 min (47 atoms, 11 steps) on 16 vCPUs (AMD EPYC), summing to 5.6 min.", "r²SCAN single point, 4 runs (spin-polarised): from 21 s (47 atoms, 3×3×3 k-mesh) to 2.5 min (47 atoms, 192 k-points) on 16 vCPUs (AMD EPYC), summing to 5.0 min.", "r²SCAN single point (12 atoms, 108 k-points, spin-polarised): 14 s on 4 vCPUs (AMD EPYC).", "Together these used 3.0 vCPU-hours.", "Its runs, timed or not, include those on the perfect crystal, but not any shared ones behind its element's energy."]}}